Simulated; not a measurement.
{"formula": "Ag4SnBr6", "space_group": "Cm", "property": "relaxed structure and formation energy", "method": {"name": "r²SCAN+rVV10", "program": "dft"}, "notes": ["A learned potential took the relaxation's first steps, and DFT finished it. No distortion of lower symmetry was looked for, except any that an order of spins or orbitals brings, so the crystal may be unstable against one.", "The values with spin–orbit coupling rest on a further run, with no atom moved. All the others leave it out.", "The hull is built from a list of measured and predicted phases of these elements, in the same method. Most of those were relaxed by a learned potential and then loosely by DFT, which in a few left the potential's cell as it was.", "In our tests the cohesive energies of 22 transition metals missed by 0.4 eV per atom on average, and a compound carries its elements' errors in proportion.", "A label such as Ag1 counts that element's sites, in the structure's order.", "The crystal's structure is within 0.1 Å of space group Amm2.", "The formation energy is relative to fcc Ag, grey Sn and solid Br₂.", "Our list of phases has no other structure of this formula, so none was compared.", "r²SCAN+rVV10 puts Cu's and Ag's filled d levels too high, so such a compound's gap is typically 1 to 2 eV too narrow, and can close."], "caution": "Some of these results are doubtful; see the notes after them.", "values": {"formation_energy_eV_per_atom": -0.509, "energy_above_hull_meV_per_atom": 35, "cohesive_energy_eV_per_atom": 2.78, "band_gap_eV": 1.19, "gap_is_direct": false, "least_direct_gap_eV": 1.41, "density_g_per_cm3": 5.9, "volume_Å3_per_atom": 26.35, "magnetic_order": "none", "formation_energy_with_spin_orbit_eV_per_atom": -0.501, "band_gap_with_spin_orbit_eV": 1.17, "least_direct_gap_with_spin_orbit_eV": 1.22, "dimensions_of_bonding": 3, "is_polar": true, "nearest_neighbours_Å": {"Sn–Br": 2.79, "Ag–Br": 2.81}, "neighbours": {"Ag1 and Ag2": "6 Br at 2.81 to 2.95 Å [AgBr₆ octahedron, angles 86 to 98°]", "Sn": "6 Br at 2.79 to 3.01 Å [SnBr₆ octahedron]", "Br1 and Br2": "2 Sn at 2.79 to 3.01 Å and 2 Ag at 2.83 to 2.95 Å", "Br3": "5 Ag at 2.87 to 2.93 Å and 1 Sn at 2.98 Å", "Br4": "5 Ag at 2.81 to 2.92 Å"}, "shortest_distances_of_other_pairs_Å": {"Ag–Sn": 3.96}, "lowest_mixture_of_other_formulas": [{"formula": "AgBr", "space_group": "Fm-3m", "share_of_atoms": 0.727, "formation_energy_eV_per_atom": -0.436, "structure_is_from": "the Materials Project"}, {"formula": "SnBr2", "space_group": "Pnma", "share_of_atoms": 0.273, "formation_energy_eV_per_atom": -0.832, "structure_is_from": "the Materials Project"}], "energy_above_that_mixture_meV_per_atom": 35}, "structure": {"cell": {"a": 5.809, "b": 17.326, "c": 5.759, "beta": 90.19}, "sites": [["Ag", "4b", 0, 0.1625, 0], ["Ag", "4b", 0.0005, 0.3299, 0.4999], ["Sn", "2a", 0.4784, 0, 0.9955], ["Br", "2a", 0.4916, 0, 0.4878], ["Br", "2a", 0.9594, 0, 0.9958], ["Br", "4b", 0.4961, 0.1718, 0.999], ["Br", "4b", 0.4986, 0.3321, 0.4992]], "relaxed_in": "r²SCAN+rVV10", "before_relaxation": {"source": "a calculated one from the Alexandria database", "space_group": "P1", "cell": {"a": 5.506, "b": 5.58, "c": 10.987, "alpha": 83.77, "beta": 81.77, "gamma": 89.63}, "sites": [["Ag", "1a", 0, 0, 0], ["Ag", "1a", 0.1027, 0.5612, 0.6784], ["Ag", "1a", 0.4988, 0.5078, 0.0077], ["Ag", "1a", 0.6039, 0.0642, 0.6783], ["Sn", "1a", 0.4746, 0.8479, 0.3614], ["Br", "1a", 0.0236, 0.5135, 0.9302], ["Br", "1a", 0.1192, 0.0767, 0.6173], ["Br", "1a", 0.4503, 0.4216, 0.2568], ["Br", "1a", 0.5225, 0.0186, 0.9314], ["Br", "1a", 0.6244, 0.5875, 0.5884], ["Br", "1a", 0.9561, 0.927, 0.2516]]}}, "notes_on_the_results": {"notes": ["The crystal's relaxation moved far from the starting structure.", "The crystal's relaxation began in space group P1 with 11 atoms in the primitive cell, and ended within 0.03 Å of the higher symmetry of space group Cm.", "Through its 6 Br, Ag1 shares edges with 8 Ag and 2 Sn, and corners with 5 Ag (Ag–Br–Ag 170 to 176°) and 1 Sn. Through its 6 Br, Ag2 shares edges with 8 Ag and 2 Sn, and corners with 5 Ag (Ag–Br–Ag 177 to 179°). Through its 6 Br, Sn shares edges with 8 Ag, and corners with 2 Ag and 4 Sn (Sn–Br–Sn 177 to 180°).", "No lower state came from starting with parallel or opposed spins.", "The band gap is indirect, from the zone-boundary point k = (0.5, 0.5, −0.5) to Γ. The least direct gap lies at the zone-boundary point k = (0.5, 0.5, −0.5). Here k is in the reciprocal axes of the conventional cell."], "on_the_method": {"known_error": "On compounds with a large volume per atom in our tests, it missed measured formation enthalpies by 0.06 eV per atom and volumes by 1.7% on average. Its competing phases and elements may have used any of our builds. Put on one zero, their energies agreed within 0.13 meV per atom in nine of ten, but about one magnetic run in fifty ended in another state."}}, "run_times": {"relaxation_and_ground_state": ["The learned potential PET-MAD, first guess at the structure, which DFT may not use (11 atoms): 13 s on 4 vCPUs (AMD EPYC).", "r²SCAN+rVV10 single point, 2 runs (spin-polarised): 15 s (11 atoms, 32 k-points) and 15 s (22 atoms, 15 k-points, light settings) on 16 vCPUs (Intel Xeon).", "r²SCAN+rVV10 single point, 4 runs (11 atoms): from 13 s (24 k-points, light settings) to 22 s (24 k-points, spin-polarised, light settings) on 4 vCPUs (Intel Xeon), summing to 66 s.", "r²SCAN+rVV10 relaxation, 3 runs (11 atoms): from 28 s (32 k-points, 12 steps) to 38 s (150 k-points, 5 steps) on 16 vCPUs (Intel Xeon), summing to 99 s.", "r²SCAN+rVV10 single point with band energies, 2 runs (11 atoms, 36 k-points): 15 s (bands at 40 k-points) and 24 s (bands at 144 k-points) on 16 vCPUs (Intel Xeon).", "r²SCAN+rVV10+SOC single point with band energies (11 atoms, 24 k-points, bands at 13 k-points): 18 s on 16 vCPUs (Intel Xeon).", "Together these used 55 vCPU-minutes."]}}